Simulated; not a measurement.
{"formula": "Y3Mg3IrPtCu", "space_group": "P-6", "property": "plasma frequency and Fermi velocity", "method": {"name": "r²SCAN", "program": "The DFT code and BoltzTraP2 26.3.1", "known_error": "In our tests on 28 metals, its plasma frequencies missed the measured ones by 13% in the median and were mostly too high, most of all in the magnets Fe and FeSn, at 1.7 and 2.6 times the measured."}, "notes": ["BoltzTraP2 interpolated the bands from 884 irreducible k-points. The sums over the Fermi surface are at 300 K, without spin–orbit coupling. The plasma frequency is Drude's, unscreened. All electrons are taken to have one mean free path λ, which isn't calculated. Correlations that make electrons heavier are left out."], "values": {"plasma_frequency_eV": 3.3, "rms_fermi_velocity_1e5_m_per_s": 3.25, "resistivity_times_mean_free_path_1e-16_ohm_m2": 17.8, "lowest_plasma_frequency_eV": 2.6, "highest_plasma_frequency_eV": 4.38, "resistivity_times_mean_free_path_along_best_axis_1e-16_ohm_m2": 9.82, "resistivity_times_mean_free_path_along_worst_axis_1e-16_ohm_m2": 30.0}, "structure": {"cell": {"a": 7.417, "c": 3.949}, "sites": [["Y", "3j", 0.0786, 0.3246, 0], ["Mg", "3k", 0.4223, 0.3339, 0.5], ["Ir", "1b", 0, 0, 0.5], ["Pt", "1d", "1/3", "2/3", 0.5], ["Cu", "1e", "2/3", "1/3", 0]], "relaxed_in": "r²SCAN", "starting_structure": "a calculated one from the Open Quantum Materials Database"}, "ground_state": {"method": "r²SCAN", "program": "dft", "energy_above_hull_meV_per_atom": 0, "magnetic_order": "none"}, "notes_on_the_results": {"notes": ["The plasma frequency is 2.60 eV in the ab plane and 4.38 along c, with a root mean square of 3.30. On their own k-mesh, these sums have 0.83 states per eV and atom at the Fermi level.", "The resistivity times λ is 30.0 × 10⁻¹⁶ Ω m² in the ab plane and 9.82 along c, with a harmonic mean of 17.8."]}, "run_times": {"this_property": ["r²SCAN single point with band energies (9 atoms, 270 k-points, bands at 63 k-points): 24 s on 4 vCPUs (AMD EPYC).", "r²SCAN single point with band energies, 6 runs (9 atoms, 270 k-points): from 11 s (bands at 126 k-points) to 34 s (bands at 884 k-points) on 16 vCPUs (AMD EPYC), summing to 2.1 min.", "BoltzTraP2, band interpolation and Boltzmann transport, 4 runs (9 atoms, 7 bands): from 5 s (63 irreducible k-points) to 12 s (884 irreducible k-points) on 4 vCPUs (AMD EPYC), summing to 32 s.", "Together these used 38 vCPU-minutes."]}}